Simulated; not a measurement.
{"formula": "ZnTiO3", "space_group": "R-3", "property": "point defect", "of": {"defect": "Li on Zn's site"}, "method": {"name": "HSE06 supercell at one k-point, with the atoms relaxed from where r²SCAN left them after a search in PBEsol, and corrected for its size, with r²SCAN's changes of energy in a larger supercell of 190 atoms", "program": "VASP 6.6.1, with our DFT code for the band gap and the permittivities, and pydefect 0.10.1 for the correction", "known_error": "Only two deep acceptors' levels were checked, which were 0.06 and 0.13 eV deeper than measured; those tests had no larger supercell and no relaxation in the hybrid."}, "notes": ["Charges from +1 to −1 were calculated, in a supercell of 80 atoms whose images lie 10.1 Å apart. There, at one mean-value k-point, away from Γ, VASP relaxed 18 defect structures with PBEsol, and then, with r²SCAN, the best at each charge that the defect held. A relaxation stops, often at its first step in the second functional, once it is predicted to gain under 4 meV more in the first or 8 meV in the second, and that gain is counted. One that runs out of steps may have up to 50 meV left. The size correction (after Kumagai and Oba) uses a static permittivity of 20 to 26 by axis.", "This Li has no valence electron left to give once the defect's charge is −1, so at +1 the further holes are on the host's atoms. Only the nearest neighbours are listed, so longer bonds may be left out.", "In such a compound of Ti, HSE06's gap may be too wide as well as too narrow, and the levels' depths err with it.", "The remaining notes are on the crystal's structure and ground state.", "In a wide-gap oxide of Ti, V, Nb, Ta, Mo or W, the gap in r²SCAN is typically 0 to 15% below the measured edge of absorption, by our tests."], "caution": "Some of these results are doubtful; see the notes after them.", "values": {"host_band_gap_eV": 4.88, "stable_charges": [1, -1], "transition_levels": [{"charges": "+1/-1", "above_valence_band_eV": 0.86, "below_conduction_band_eV": 4.02}]}, "structure": {"cell": {"a": 5.071, "c": 13.874}, "sites": [["Zn", "6c", 0, 0, 0.1395], ["Ti", "6c", 0, 0, 0.3542], ["O", "18f", 0.0163, 0.3702, 0.9209]], "relaxed_in": "r²SCAN", "starting_structure": "a calculated one from the Materials Project"}, "ground_state": {"method": "r²SCAN", "program": "our DFT code", "energy_above_hull_meV_per_atom": 9, "magnetic_order": "none"}, "notes_on_the_results": {"notes": ["VASP then relaxed the perfect cell and three of the defect's structures in HSE06, on the same lattice. The perfect cell's atoms moved by up to 0.02 Å, which gained 0.15 eV, and the defect's structures were given the same moves beforehand. The valence-band top is the perfect cell's highest level, moved by r²SCAN's step from its k-point to the true top. The gap of 4.88 eV is HSE06's by our DFT code on r²SCAN's structure, plus the 0.11 eV by which relaxing widened it at the cell's k-point.", "With r²SCAN, VASP also relaxed the states that are stable or nearly so in a larger supercell, of 190 atoms whose images lie 13.6 Å apart, and corrected them likewise. That changed their energies by +0.14 eV at +1, 0.00 eV at 0 and 0.00 eV at −1. HSE06 wasn't run in that cell, and its energies at those charges are given the same changes.", "As the Fermi level rises through the gap, the defect's charge goes from +1 to −1. (+1/−1) lies 0.86 eV above the valence-band top and 4.02 eV below the conduction-band bottom. It takes more than one electron at once (negative U), and there the charge 0 lies 0.30 eV higher.", "Counting from the valence-band top, the study from r²SCAN's energies, in HSE06's gap of 4.77 eV on r²SCAN's structure, has (+1/−1) at 0.67 eV.", "At a charge of −1, it has 6 O at 2.06 to 2.28 Å, where Zn had 6 O at 2.03 to 2.24 Å. At a charge of +1, it has 5 O at 1.95 to 2.15 Å, where Zn had 6 O at 2.03 to 2.24 Å (of which 1 O is now 2.50 Å away), and lies 0.3 Å off the site, and one O atom has moved 0.9 Å off its site, and two O have formed a bond of 1.47 Å.", "The defect's own relaxation in HSE06 gained 0.04 eV at +1, 0.05 eV at 0 and 0.00 eV at −1.", "The following capture's numbers are only for information, and aren't settled, since one of its two states isn't counted as stable. At a charge of 0 the defect can capture an electron from the conduction-band bottom, which frees 4.32 eV. The atoms then move, by 2.4 amu^½ Å in mass-weighted distance, and give 1.36 eV to phonons, so the emission peaks at 2.96 eV. Of that relaxation, 0.31 eV is the correction for the cell's size, mostly for the ions' polarisation beyond it. The motion and its forces are only those within the cell. By the forces that set off that motion, the phonons' mean energy is 59 meV, and so the Huang–Rhys factor is 23. That makes the band 0.67 eV wide at half its height in the cold, and 0.74 eV at 300 K. The two states' parabolas cross 1.6 eV up, which is the classical barrier to capture without light. Any error in HSE06's gap passes into these energies. This capture is at the level (0/−1), 0.56 eV above the valence-band top and 4.32 eV below the conduction-band bottom. That isn't among the levels above, since the state at a charge of 0 misses being stable by 0.30 eV where it comes nearest. In that state, with one unpaired electron and 72% of the atoms' spin on one O, it has 6 O at 2.06 to 2.24 Å, where Zn had 6 O at 2.03 to 2.24 Å.", "The remaining notes are on the crystal's structure and ground state.", "Only estimates put some other structures of this formula higher, so one may still be lower. They rest partly on a stored DFT result in our DFT code's r²SCAN, and partly on structures that a learned potential relaxed, and DFT didn't."]}, "run_times": {"this_property": ["Our DFT code, r²SCAN single point (10 atoms, 98 k-points): 4 s on 4 vCPUs (AMD EPYC 9R14).", "Our DFT code, HSE06 single point with band energies (10 atoms, 4×4×4 k-mesh, bands at 4 k-points): 33 s on 16 vCPUs (AMD EPYC).", "Our DFT code, r²SCAN single point with band energies (10 atoms, 6×6×6 k-mesh, bands at 4 k-points): 7 s on 4 vCPUs (AMD EPYC).", "Our DFT code, r²SCAN DFPT Γ-point phonons, permittivity and Born charges with their ground state (10 atoms, 98 k-points, further k-points of its own for the field's response): 13 s on 16 vCPUs (AMD EPYC).", "pydefect, finite-size charge corrections, 28 runs: 2 to 5 s each on 4 vCPUs, summing to 73 s.", "Its runs, timed or not, include those on the perfect crystal, and the semilocal search for the defect's structures."]}}